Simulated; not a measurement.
{"formula": "Sc4Te5S", "space_group": "C2/m", "property": "Raman spectrum", "method": {"name": "harmonic modes at Γ, from force constants by displacements in r²SCAN+rVV10", "program": "The DFT code, with our own scripts for the modes and their symmetries", "known_error": "In our tests on 8 metals, half of 23 measured Raman lines were met within 2.1%, but three were 13 to 15% off."}, "notes": ["Only a few kinds of bond are examined in naming a mode's motion, so it may also stretch others.", "The lines' areas aren't calculated.", "The k-points can move a metal's low modes far: in our tests a denser mesh raised one by half in one metal, and made a large imaginary one real in another.", "The values leave out spin–orbit coupling."], "caution": "Some of these results are doubtful; see the notes after them.", "structure": {"cell": {"a": 17.528, "b": 3.977, "c": 8.124, "beta": 102.8}, "sites": [["Sc", "4i", 0.1618, 0, 0.5834], ["Sc", "4i", 0.4986, 0, 0.2582], ["Te", "2a", 0, 0, 0], ["Te", "4i", 0.3338, 0, 0.6741], ["Te", "4i", 0.3352, 0, 0.1658], ["S", "2c", 0, 0, 0.5]], "relaxed_in": "r²SCAN+rVV10", "starting_structure": "a calculated one from the Alexandria database"}, "values": {"lines_allowed_by_symmetry": 12, "strongest_line_cm-1": null, "strongest_line_percent_of_area": null, "strongest_line_efficiency_1e-9_per_cm_per_sr": null, "total_efficiency_1e-9_per_cm_per_sr": null, "lines": [{"frequency_cm-1": 58, "symmetry": "Ag", "kinetic_energy_and_motion": "Te 86%"}, {"frequency_cm-1": 61, "symmetry": "Bg", "kinetic_energy_and_motion": "Te 87%"}, {"frequency_cm-1": 76, "symmetry": "Ag", "kinetic_energy_and_motion": "Te 82%, Sc 18%"}, {"frequency_cm-1": 94, "symmetry": "Bg", "kinetic_energy_and_motion": "Te 95%"}, {"frequency_cm-1": 121, "symmetry": "Bg", "kinetic_energy_and_motion": "Sc 95%"}, {"frequency_cm-1": 121, "symmetry": "Ag", "kinetic_energy_and_motion": "Te 84%, Sc 16%"}, {"frequency_cm-1": 133, "symmetry": "Ag", "kinetic_energy_and_motion": "Te 86%"}, {"frequency_cm-1": 156, "symmetry": "Ag", "kinetic_energy_and_motion": "Sc 66%, Te 34%; stretches Sc–Te"}, {"frequency_cm-1": 195, "symmetry": "Bg", "kinetic_energy_and_motion": "Sc 87%; stretches Sc–Te"}, {"frequency_cm-1": 206, "symmetry": "Ag", "kinetic_energy_and_motion": "Sc 83%, Te 17%; stretches Sc–Te"}, {"frequency_cm-1": 230, "symmetry": "Ag", "kinetic_energy_and_motion": "Sc 99%; stretches Sc–Te"}, {"frequency_cm-1": 280, "symmetry": "Ag", "kinetic_energy_and_motion": "Sc 90%; stretches Sc–Te"}], "optical_modes_by_where_symmetry_allows_them": {"Raman": "8Ag + 4Bg", "infrared": "5Au + 10Bu"}}, "ground_state": {"method": "r²SCAN+rVV10", "program": "dft", "energy_above_hull_meV_per_atom": 108, "magnetic_order": "none"}, "notes_on_the_results": {"notes": ["In r²SCAN+rVV10 the crystal has no gap, so any laser would be in resonance.", "A separate calculation of its harmonic spectrum, by frozen waves, found no imaginary mode at its own wavevectors."]}, "run_times": {"this_property": ["r²SCAN+rVV10 finite-difference Γ-point phonons with their ground state (10 atoms, 405 k-points): 16 min on 16 vCPUs (Intel Xeon)."]}}